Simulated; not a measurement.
{"material": "amorphous As₁₃Te₅₆S₃₁", "nominal_atomic_percent": {"As": 13.0, "S": 31.0, "Te": 56.0}, "how_its_cells_were_made": "A learned potential (a NEP) cooled 6 melts of about 100 atoms (starting temperature 1200 K) at 0.7 K/ps, under 0.3 GPa, and another, PET-MAD, annealed them. VASP, in r²SCAN+rVV10 without spin, then relaxed each glass's atoms and volume at 0 K. The melts were cooled under a load, which was chosen to bring six trial glasses near their measured densities. So fast a quench leaves more disorder than a real glass has, and the composition may really crystallise or unmix.", "cell": "Number 5 of 6. One cell's values scatter about the glass's.", "atoms_in_the_cell": {"As": 12, "S": 30, "Te": 54}, "structure": {"method": "A learned potential's quench, last relaxed in r²SCAN+rVV10 by our DFT code.", "cubic_cell_side_angstrom": 14.586, "positions_angstrom": {"As": [[5.04, 6.0, 1.95], [6.35, 12.01, 6.29], [6.69, 3.4, 3.57], [12.59, 2.65, 10.47], [11.82, 11.75, 10.64], [3.3, 5.73, 13.78], [3.03, 12.77, 5.59], [8.62, 1.1, 1.66], [8.95, 1.83, 10.74], [0.87, 4.21, 11.85], [8.45, 13.85, 13.61], [11.55, 14.58, 12.71]], "S": [[5.26, 4.85, 14.5], [3.55, 14.27, 7.31], [6.37, 12.82, 4.17], [9.05, 1.43, 13.96], [4.33, 11.02, 6.24], [2.95, 6.54, 1.37], [8.8, 1.49, 8.5], [13.76, 2.84, 12.48], [1.83, 5.62, 6.68], [4.95, 7.65, 10.29], [7.66, 13.64, 1.13], [10.57, 3.4, 11.19], [10.56, 12.87, 13.83], [12.0, 1.85, 2.13], [6.01, 1.74, 5.04], [13.14, 13.36, 11.59], [13.29, 4.56, 9.44], [8.43, 11.69, 9.03], [12.76, 11.78, 8.53], [12.92, 9.91, 11.3], [2.08, 3.75, 13.72], [3.57, 11.02, 11.29], [12.34, 0.55, 7.31], [6.7, 2.33, 1.58], [7.35, 9.98, 5.94], [10.19, 14.51, 10.85], [2.55, 10.24, 0.13], [6.56, 7.26, 9.15], [1.13, 12.1, 6.49], [4.6, 4.27, 3.45]], "Te": [[3.92, 13.67, 13.83], [6.28, 11.06, 10.02], [12.07, 1.11, 4.82], [1.32, 10.68, 12.71], [3.82, 5.49, 10.47], [12.77, 7.47, 5.9], [0.77, 3.94, 4.23], [6.59, 4.34, 10.75], [13.78, 13.15, 1.31], [11.42, 4.79, 14.39], [9.34, 8.32, 11.57], [11.13, 13.08, 7.32], [8.76, 6.48, 4.23], [10.48, 8.61, 4.72], [0.77, 2.32, 8.05], [8.19, 6.5, 13.22], [3.27, 1.5, 2.46], [0.05, 14.28, 3.74], [3.92, 7.98, 4.14], [4.07, 5.14, 7.24], [2.7, 1.86, 9.92], [2.2, 1.96, 5.56], [1.75, 13.75, 8.87], [5.37, 2.44, 12.29], [12.9, 7.11, 2.59], [9.24, 9.95, 7.53], [8.24, 5.7, 6.84], [10.64, 3.84, 2.41], [13.24, 10.06, 13.84], [11.46, 12.06, 2.44], [5.91, 9.79, 1.66], [7.56, 10.4, 12.46], [0.73, 10.45, 3.97], [9.82, 7.35, 0.77], [10.63, 4.38, 7.26], [0.37, 2.02, 2.14], [0.28, 6.79, 12.42], [7.81, 0.15, 4.7], [0.19, 8.96, 1.65], [9.77, 2.71, 5.14], [12.54, 8.3, 8.54], [13.97, 5.26, 0.79], [1.49, 7.22, 9.96], [5.28, 7.62, 6.77], [2.26, 10.97, 9.26], [8.59, 9.98, 1.16], [12.65, 11.58, 4.86], [6.38, 1.15, 8.39], [1.52, 8.0, 5.48], [3.26, 13.42, 1.9], [11.34, 6.13, 9.75], [5.95, 0.04, 10.82], [1.41, 13.65, 12.82], [4.98, 9.65, 13.58]]}}, "density": {"method": "The volume that VASP's r²SCAN+rVV10 gave after the learned potential's quench.", "known_error": "It was about 4% under the measured density in 32 chalcogenide glasses and films.", "g_per_cm3": 4.68}, "thermal_conductivity": {"method": "Calculated by the harmonic theory of Allen and Feldman, in r²SCAN+rVV10 without spin, by our plane-wave PAW DFT code. That relaxed the cell's atoms again at its volume, to 0.003 eV/Å, and found its force constants by perturbation theory, at 300 eV and Γ. They were interpolated to 4×4×4 wavevectors. The long-ranged forces of the Born charges are left out in this cell, where the filled and empty levels at that k-point, which may be a defect's, lie within 0.5 eV, and the levels there are smeared by 0.05 eV. A mode's diffusivity sums its couplings to the others by the heat flux, and we gave that sum's delta function a Gaussian's standard deviation of 0.36 meV, which is four spacings of the lower half of the modes. The modes have Bose–Einstein statistics, and the structure is frozen at every temperature. Anharmonicity, the long free paths of sound waves, any electrons' heat and a film's interfaces are left out.", "known_error": "It usually reads low, and it failed its check on changes. For about 35 chalcogenide glasses and films at room temperature, it gave a median of about 0.75 of the measured value, and 0.6 to 1.15 for eight in ten. Most bulk selenides read about 0.7, as did Ge₂Sb₂Te₅, the best-measured film, while one laboratory's films and two Te-rich glasses mostly read high. It followed the changes among bulk Ge–Ga–Se glasses, but among like tellurides it did worse than assuming none. Other temperatures are unchecked, and many such glasses soften or crystallise below 600 K.", "at_300_k_w_per_m_k": 0.141, "along_x_y_and_z_at_300_k_w_per_m_k": [0.136, 0.126, 0.161], "by_temperature_w_per_m_k": {"100 K": 0.131, "150 K": 0.137, "200 K": 0.139, "250 K": 0.14, "300 K": 0.141, "400 K": 0.142, "500 K": 0.142, "600 K": 0.142}}, "run_times": ["r²SCAN+rVV10 relaxation, perturbation theory and Allen–Feldman sums in our DFT code (96 atoms): 835 s on 16 vCPUs (AMD EPYC)."]}